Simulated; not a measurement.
{"material": "amorphous Zr₄₃Si₃₁Ta₂₆ oxide", "family": "amorphous high-κ oxides", "design": {"base": "Zr", "second": "Ta", "second_percent": 26, "third": "Si", "third_percent": 31, "fourth": null, "fourth_percent": 0, "nitrogen": 0}, "nominal_atomic_percent": {"O": 68.05, "Si": 9.9, "Ta": 8.31, "Zr": 13.74}, "method": "The learned potential PET-MAD-S 1.6 cooled 6 melts of about 100 atoms (starting temperature 4200 to 4400 K) at 93 to 98 K/ps, with its pressure corrected to DFT's, to 45% of their starting temperature, and then to 300 K in a few ps. r²SCAN+rVV10 then relaxed each glass's atoms and volume at 0 K. Springs kept the hot anions from pairing. So fast a quench leaves more disorder than a real glass has, and the composition may really crystallise or unmix. VASP then calculated the cells in r²SCAN+rVV10 at one k-point, without spin. A cell counts as relaxed if no force is over 0.15 eV/Å. A learned potential proposes how the ions follow a strain or a field, and directions in which it slides are pinned. That can leave one cell's modulus a fifth too high. The moduli are Voigt's averages, an upper bound. Neighbours are counted within 1.32 times the cation's usual distance to its three nearest anions, and their means are over the cations. The mean bond length averages each kind of bond's median. The formation energy is from the elements' crystals and molecules, whose runs had their own cutoff and k-meshes, with no correction. The electrons' responses are plain r²SCAN's. The spectrum is of independent electrons on a finer mesh, with the empty bands raised by HSE06's shift. Tauc's line is fitted where α is 30,000 to 200,000 per cm, and no gap is given where it ends well below the cells' lowest transitions. The index is at 633 nm, from ε∞ in a finite field, with that spectrum's dispersion.", "check_against_measurements": {"summary": "Against measurements on dense films and bulk glasses of oxides and oxynitrides, this method's mean error, and its root-mean-square error in a change, were: density 1% low and 5% (45 cases); Young's modulus 18% low and 21% (29 cases); index 1% high and 3% (34 cases); dielectric constant κ 3% low and 37% (76 cases); Tauc gap 13% low and 23% (31 cases, and 1 with no value). Over amorphous materials of all sorts, they were 1% high and 2% for 50 bond lengths, and 1% high and 13% for 53 coordination numbers. No formation energy or thermal conductivity was compared.", "properties": {"density": {"bar": "met", "least_change_taken_as_resolved": "12%"}, "Young's modulus": {"bar": "missed, with an error in a change of 21% (23% among films), against a bar of 11% and 64% for predicting no change", "least_change_taken_as_resolved": "26%"}, "refractive index": {"bar": "missed, with an error in a change of 4.1% among films, against a bar of 3.5% and 19% for predicting no change", "least_change_taken_as_resolved": "7%"}, "dielectric constant κ": {"bar": "missed, with an error in a change of 37% (45% among films), against a bar of 15% and 90% for predicting no change", "least_change_taken_as_resolved": "57%"}, "Tauc gap": {"bar": "missed, with an error in a change of 23%, against a bar of 9% and 39% for predicting no change", "least_change_taken_as_resolved": "26%"}, "mean bond length": {"bar": "missed, with an error in a change of 2.7% among films, against a bar of 2% and 22% for predicting no change", "least_change_taken_as_resolved": "4%"}, "mean coordination number": {"bar": "missed, with an error in a change of 13% (15% among films), against a bar of 10% and 69% for predicting no change", "least_change_taken_as_resolved": "17%"}}}, "known_limit": "In the comparison with measurements, five of nine films with much La or Zr had a calculated κ of 1.6 to 1.8 times the measured one, though two of LaLuO₃ had a third too little. So a rise in κ that comes from adding either may not be real.", "density_g_per_cm3": {"mean": 5.196, "standard_error": 0.117, "cells": 6}, "youngs_modulus_gpa": {"mean": 97.864, "standard_error": 7.451, "cells": 6}, "refractive_index": {"mean": 1.952, "standard_error": 0.02, "cells": 4}, "static_dielectric_constant": {"mean": 13.708, "standard_error": 0.984, "cells": 4}, "tauc_gap_ev": {"mean": 5.049, "standard_error": 0.082, "cells": 4}, "mean_coordination": {"mean": 5.435, "standard_error": 0.089, "cells": 6}, "mean_bond_length_angstrom": {"mean": 1.968, "standard_error": 0.008, "cells": 6}, "formation_energy_ev_per_atom": {"mean": -3.241, "standard_error": 0.006, "cells": 6}, "reuss_lower_bound_on_youngs_modulus_gpa": 83.321, "neighbours": {"O": {"Si": {"number": 0.59, "median_distance_angstrom": 1.632}, "Ta": {"number": 0.695, "median_distance_angstrom": 1.957}, "Zr": {"number": 1.265, "median_distance_angstrom": 2.131}}, "Si": {"O": {"number": 4.068, "median_distance_angstrom": 1.632}}, "Ta": {"O": {"number": 5.66, "median_distance_angstrom": 1.957}}, "Zr": {"O": {"number": 6.28, "median_distance_angstrom": 2.131}}}, "spectrum": {"note": "Near and below the gap it includes the defect states that so fast a quench leaves.", "photon_energy_ev": [4.0, 4.5, 5.0, 5.5, 6.0, 6.5, 7.0, 7.5, 8.0], "epsilon_2": [0.0, 0.001, 0.029, 0.308, 1.194, 2.661, 3.84, 4.151, 4.002]}, "notes_on_the_results": {"remarks": ["HSE06's highest filled and lowest empty levels at Γ, which may be a defect's, lie 5.24, 4.85, 4.57, 5.02 eV apart in the cells. It puts the six levels on each side of the gap 1.12 eV further apart, on average, than r²SCAN does.", "Tauc's line is fitted to the cells' mean r²SCAN spectrum of independent electrons, raised by that much, where α is 30,000 to 200,000 cm⁻¹. α first reaches 10,000 cm⁻¹ at 5.20 eV and 100,000 cm⁻¹ at 5.85 eV.", "The cells' own indices are 1.905, 1.954, 2.000, 1.946, and those cells' mean density is 5.165 g/cm³."]}, "run_times": ["melt and quench on the learned potential PET-MAD-S 1.6 (with VASP's single points, to correct its pressure), 6 runs (97 to 101 atoms): 6,106 to 6,948 s each on 4 vCPUs (AMD EPYC).", "r²SCAN+rVV10 relaxation in VASP, 6 runs (97 to 101 atoms): 242 to 1,680 s each on 16 vCPUs (AMD EPYC, Intel Xeon).", "r²SCAN response to a field in VASP, 4 runs (97 to 100 atoms): 1,024 to 3,305 s each on 16 vCPUs (AMD EPYC, Intel Xeon).", "r²SCAN+rVV10 force constants in VASP, 4 runs (97 to 100 atoms): 475 to 877 s each on 16 vCPUs (AMD EPYC).", "r²SCAN+rVV10 elastic constants in VASP, 6 runs (97 to 101 atoms): 806 to 1,534 s each on 16 vCPUs (AMD EPYC, Intel Xeon).", "HSE06 levels in VASP, 4 runs (97 to 100 atoms): 160 to 315 s each on 16 vCPUs (AMD EPYC).", "r²SCAN optical spectrum in VASP, 4 runs (97 to 100 atoms): 620 to 913 s each on 16 vCPUs (AMD EPYC)."]}